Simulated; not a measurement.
{"fragment": "CH3CH(CH2)CH3", "formula": "C4H9", "abbreviations": {"CH3CH(CH2)CH3": "isobutyl, C4H9"}, "face": "Al₃Ta(110)", "about": "Part of a network of reactions for the thermal atomic layer deposition of Al3Ta on itself. The slab was cut from the crystal at rev-vdW-DF2's lattice (a = 3.846, c = 8.550 Å), and is 8.1 Å thick, with its lowest 57% of atoms held and Al outermost. In rev-vdW-DF2 it had the lowest surface energy of 23 endings of 9 low-index faces that aren't polar, each in its smallest cell, at chemical potentials midway between those of the film's equilibria with its two neighbouring solids. In rev-vdW-DF2's tests of this slab with Cl, CO and an adatom, a finer k-mesh than the energies' moved an energy of adsorption by up to 0.01 eV (0.7%), a wider cell (where the site was the same) by 0.01 eV (0.6%), and more held layers by 0.04 eV (2.3%), where the percentages are of those energies' mean size.", "method": "Plane-wave PAW DFT. rev-vdW-DF2 made the structures and vibrations, from starts that learned potentials proposed, and r²SCAN+rVV10, optB88-vdW and RPBE are single points on those structures. optB88-vdW is close kin to rev-vdW-DF2, so their agreement shows little, and RPBE has no dispersion, so it binds large fragments too weakly. A star marks what is adsorbed. Each fragment is alone in its cell on a clean face, where a film that grows is crowded and rough. Energies are electronic, with no zero-point energy unless they say so. The slab is Al66Ta18, with its lowest 48 atoms held, in a cell of 1.40 nm² by 27.5 Å, with a dipole correction. Its k-mesh is 2×2 shifted for structures and 3×3 for energies, which are extrapolated from a Gaussian smearing of 0.2 eV. Each energy had a search for lower electronic states. rev-vdW-DF2's also tested for a magnet, and the other methods have spin only where it found one. Free molecules and solids were relaxed in rev-vdW-DF2 too, in cells and meshes of their own, and each method has one cutoff for them and the slab. Atoms count as bonded within 1.22 times the sum of their covalent radii plus 0.1 Å, and hollows of different stacking aren't told apart. Wavenumbers are with the slab held still, so by the reduced mass the stretch of a bond to one of its atoms is too low, by up to about half where that atom is much the lighter.", "search": "The learned potential PET-MAD relaxed 112 starts, which were made by docking it at random sites. It then tried 64 changes to the lowest. Another learned potential relaxed 144 more starts. DFT relaxed 5 of the proposed structures.", "known_errors": ["Against 9 binding energies of H, O and small molecules on Ru, Rh and Ir, derived from measurements, the mean absolute error was 0.33 eV (29% of the mean size) in rev-vdW-DF2, 0.49 (43%) in r²SCAN+rVV10, 0.33 (29%) in optB88-vdW and 0.29 (25%) in RPBE. In rev-vdW-DF2, all of them were too strong. RPBE's error is mostly that of NH₃ and two alkanes, which it binds too weakly or not at all. In rev-vdW-DF2, 7 differences between them of over 0.2 eV (0.61 on average) were 25% off, and 100% had the right sign. So rev-vdW-DF2 missed our pass mark (0.2 eV and 25%, with differences under 50% off and 85% right in sign). Trends between faces are barely tested. No measured case had a halogen, a precursor or a large ligand, or was on Mo or a compound.", "A random 75 early fragments were searched again, about three times as hard and from another seed. In rev-vdW-DF2 that found a state over 0.1 eV lower (3% of a mean formation energy) in 6 of them, by at most 0.8 eV. The larger ones among them had had about 50 to 65 starts on PET-MAD, where later ones have 112."], "first_starts_that_became_something_else_on_PET-MAD": {"CH3C(CH2)CH3* + H*": 1}, "formation_energy_eV": {"reaction": "4 CH4(g) → CH3CH(CH2)CH3* + 3.5 H2(g)", "rev-vdW-DF2": 2.07, "r²SCAN+rVV10": 2.43, "optB88-vdW": 1.98, "RPBE": 3.12, "range": "1.14 eV, 48% of their mean size (0.45 eV without RPBE)", "signs": "agree"}, "in_rev-vdW-DF2": {"bonded": "C to 1 Al", "bonds_to_the_slab_Å": {"C1–Al(s)": [2.02]}, "own_bonds_Å": {"C1–C4": 1.53, "C4–C6": 1.53, "C4–C10": 1.53}, "bader_charge_e": -0.74, "bader_charges_e": {"C1": -0.64, "C4": 0.08, "C6": 0.01, "C10": 0.03}, "work_function_eV": {"clean": 4.01, "with_it": 4.19}, "largest_move_of_a_slab_atom_Å": 0.31, "poses_and_their_eV_above_it_on_the_structures_mesh": [["C to 1 Al", 0.0], ["C to 1 Al", 0.05]], "structure_Å": "C1 0.00 0.00 2.32; H2 -0.83 -0.72 2.49; H3 0.90 -0.49 2.74; C4 -0.28 1.31 3.07; H5 -1.05 1.88 2.51; C6 0.98 2.18 3.13; H7 0.78 3.15 3.63; H8 1.37 2.39 2.12; H9 1.78 1.67 3.69; C10 -0.83 1.06 4.48; H11 -0.10 0.49 5.08; H12 -1.76 0.47 4.44; H13 -1.04 2.01 5.00; Al(s) 0.20 0.13 0.31"}, "run_times": ["a search for a fragment's poses with the learned potential PET-MAD (97 atoms): 463 s on 16 vCPUs (AMD EPYC).", "relaxations with a learned potential, and not DFT (97 atoms): 24 s on one shared H100.", "rev-vdW-DF2 relaxation of a slab, 6 runs (84 to 97 atoms): 35 to 456 s each on 16 vCPUs (AMD EPYC, Intel Xeon).", "rev-vdW-DF2 single point on a slab, with a search for lower electronic states, 3 runs (84 to 97 atoms): 17 to 395 s each on 16 vCPUs (AMD EPYC, Intel Xeon).", "r²SCAN+rVV10 single point on a slab, with a search for lower electronic states, 2 runs (84 to 97 atoms): 101 to 247 s each on 16 vCPUs (AMD EPYC, Intel Xeon).", "optB88-vdW single point on a slab, with a search for lower electronic states, 2 runs (84 to 97 atoms): 38 to 55 s each on 16 vCPUs (AMD EPYC).", "RPBE single point on a slab, with a search for lower electronic states, 2 runs (84 to 97 atoms): 43 to 137 s each on 16 vCPUs (AMD EPYC, Intel Xeon).", "rev-vdW-DF2 force constants of an adsorbate by finite differences in the DFT code, 3 runs (97 atoms): 391 to 562 s each on 16 vCPUs (AMD EPYC, Intel Xeon)."]}